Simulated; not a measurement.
{"formula": "Ag2CdGeSe4", "space_group": "I-42m", "property": "point defect", "of": {"defect": "Cd vacancy"}, "method": {"name": "HSE06 supercell at one k-point, with the atoms held where r²SCAN+rVV10 left them after a search in PBEsol, and corrected for its size", "program": "VASP 6.6.1, with our DFT code for the band gap and the permittivities, our DFT code for the step to the valence-band top, and pydefect 0.10.1 for the correction", "known_error": "This sort of defect wasn't checked systematically, but donors' levels deeper than 0.1 eV were 0.3 eV from measured ones on average, and anion vacancies' 0.5 eV. Any check of this hybrid's levels against measurement, here or in the notes, used r²SCAN's step from the supercell's highest filled level to the valence-band top. None was repeated with the hybrid's own step, which is used here. That step is calculated in our DFT code, and is taken to be the same in VASP."}, "notes": ["Only the nearest neighbours are listed, so longer bonds may be left out.", "The remaining notes are on the crystal's structure and ground state.", "r²SCAN+rVV10 puts Cu's and Ag's filled d levels too high, so such a compound's gap is typically 0.6 to 1.1 eV too narrow, and can close."], "caution": "Some of these results are doubtful; see the notes after them.", "structure": {"cell": {"a": 5.856, "c": 12.126}, "sites": [["Ag", "4d", 0, 0.5, 0.25], ["Cd", "2a", 0, 0, 0], ["Ge", "2b", 0, 0, 0.5], ["Se", "8i", 0.2286, 0.2286, 0.3812]], "relaxed_in": "r²SCAN+rVV10", "starting_structure": "a calculated one, made by putting other elements into a structure from the Materials Project or the Crystallography Open Database and relaxing it with the learned potential PET-OMat"}, "values": {"host_band_gap_eV": 0.88, "stable_charges": [0, -1, -2], "further_charges_may_be_stable": true, "transition_levels": [{"charges": "0/-1", "above_valence_band_eV": null, "below_conduction_band_eV": null}, {"charges": "-1/-2", "above_valence_band_eV": null, "below_conduction_band_eV": null}]}, "ground_state": {"method": "r²SCAN+rVV10", "program": "our DFT code", "energy_above_hull_meV_per_atom": 21, "magnetic_order": "none"}, "notes_on_the_results": {"notes": ["Charges from +2 to −2 were calculated, in a supercell of 48 atoms whose images lie 11.1 Å apart. There, at one mean-value k-point, away from Γ, VASP relaxed 27 defect structures with PBEsol, and then, with r²SCAN+rVV10, the best at each charge that the defect held. A relaxation stops, often at its first step in the second functional, once it is predicted to gain under 4 meV more in the first or 8 meV in the second, and that gain is counted. One that runs out of steps may have up to 50 meV left. The size correction (after Kumagai and Oba) uses a static permittivity of 10.2 to 11.7 by axis, from our DFT code's perturbation theory with r²SCAN. That functional gives this crystal a direct gap of only 0.32 eV, so the permittivity is a rough one, from a coarse k-mesh that avoids the points of high symmetry.", "VASP then ran HSE06 on four of the defect's structures and on the perfect cell, with the atoms held. Those are the states that were stable in r²SCAN or might become so, and the hybrid hasn't tested any other charge. The valence-band top is the perfect cell's highest level, moved by HSE06's own step from its k-point to the true top, and the gap of 0.9 eV is HSE06's by our DFT code. The step from the perfect cell's highest filled level to the valence-band top is 0.25 eV, by two HSE06 runs in our DFT code on r²SCAN+rVV10's structures: the perfect supercell at its one k-point, and the crystal's own cell on a k-mesh. Having only one k-point shifts that level, usually downwards through the exact exchange, and counting the step from it cancels that error.", "A hybrid can put a charge's structures and spins in another order than r²SCAN+rVV10 does, and tends to favour bonds between anions. So any other one that r²SCAN+rVV10 had relaxed was to be repeated too, if by r²SCAN+rVV10's differences of energy it would come within 0.2 eV of being stable in HSE06, within 0.5 eV at a charge that HSE06 hadn't yet run, or within 0.8 eV where it has more such bonds than r²SCAN+rVV10's choice. That added two runs, at a charge of 0. For the charge of 0, a state with one more such bond and no unpaired electron lies 0.08 eV below the first one that HSE06 ran, and takes its place. r²SCAN+rVV10 had put it 0.07 eV above its own choice. One further state at a charge of +2 was left out, since r²SCAN+rVV10 holds its carriers only loosely. It may be stable all the same.", "As the Fermi level rises through the gap, the defect's charge goes from 0 to −1, then −2. No positive state was found to be stable in the gap (though the crossing (+1/0) lies only 0.05 eV inside the valence band).", "At a charge of −2, its 4 nearest Se (at first 2.67 Å away) move about 0.25 Å inwards. At a charge of −1, with one unpaired electron and 47% of the atoms' spin on six Se, its 4 nearest Se (at first 2.67 Å away) move about 0.3 Å inwards. At a charge of 0, one Se atom nearby moves 1.0 Å towards the site, and then has 1 Se at 2.41 Å, 1 Ge at 2.54 Å and 1 Ag at 2.65 Å, while one other Se atom moves 0.9 Å towards the site.", "At a charge of +2 at least one starting structure didn't settle, or rearranged the whole cell, and is left out. At a charge of 0 or above, the vacancy's holes can bond the anions around it in many ways. So further starting structures brought those anions together, or moved one towards the empty site. The most promising new structures, if any, were also relaxed in r²SCAN+rVV10, and count where it finds them clearly lower. A still lower one isn't ruled out.", "The study in r²SCAN has these doubts, which the hybrid hasn't tested. With the Fermi level at the conduction-band bottom, Ag on Cd's site and a distant vacancy of Ag together may cost less, so there this vacancy may turn into such a pair.", "The charge −1 is stable by only 0.09 eV, which is within this method's error, so it may not be stable at all.", "Separate calculations, on this crystal or similar ones, suggest that, at a charge of −2, the vacancy may have a lower structure than this search found, in which an atom of another element has left its own site for the empty one. So the values that this is estimated to change most aren't given, and others may be off by some tenths of an eV. The other values and notes are for the structures that were found, which may persist behind a barrier that wasn't calculated."]}, "run_times": {"this_property": ["Our DFT code, r²SCAN single point, 2 runs (8 atoms): 10 s (75 k-points) and 18 s (200 k-points) on 4 vCPUs (AMD EPYC).", "Our DFT code, r²SCAN single point with band energies, 3 runs (8 atoms): from 12 s (147 k-points, bands at 3 k-points) to 26 s (147 k-points, bands at 70 k-points) on 4 vCPUs (AMD EPYC), summing to 50 s.", "Our DFT code, HSE06 single point with band energies (8 atoms, 75 k-points, bands at 1 k-point): 52 s on 16 vCPUs (AMD EPYC).", "Our DFT code, HSE06 single point (8 atoms, 75 k-points): 32 s on 16 vCPUs (AMD EPYC).", "Our DFT code, r²SCAN DFPT permittivity and Born charges with their ground state (8 atoms, 75 k-points): 15 min on 4 vCPUs (AMD EPYC).", "Our DFT code, r²SCAN DFPT Γ-point phonons with their ground state (8 atoms, 75 k-points): 15 min on 16 vCPUs (AMD EPYC).", "pydefect, finite-size charge corrections, 29 runs: 2 to 3 s each on 4 vCPUs (AMD EPYC), summing to 64 s.", "Our DFT code, HSE06 single point of the perfect supercell for the step to the valence-band top (48 atoms, 1 k-point): 32 s on 16 vCPUs (Intel Xeon).", "Our DFT code, HSE06 single point with band edges for the step to the valence-band top (8 atoms, 100 k-points): 39 s on 16 vCPUs (Intel Xeon).", "Its runs, timed or not, include those on the perfect crystal, and the semilocal search for the defect's structures."]}}